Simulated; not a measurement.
{"title": "A matched pair for the selective deposition of Ru: Ru(tmm)(CO)₃, with pyridine as the inhibitor, on TiSi₂(001) and on SiO₂", "precursor": "Ru(tmm)(CO)₃ [tricarbonyl(trimethylenemethane)ruthenium]", "inhibitor": "pyridine", "co-reactant": "H₂ [hydrogen]", "series": ["Selective deposition: Ru(tmm)(CO)₃ [tricarbonyl(trimethylenemethane)ruthenium], after pyridine, on two surfaces. The first is each member in turn, and the second is amorphous SiO₂ with 4.1 OH per nm²", "Selective deposition: Ru(tmm)(CO)₃ [tricarbonyl(trimethylenemethane)ruthenium], after each inhibitor, on two surfaces. The first is bare C54-TiSi₂(001), and the second is amorphous SiO₂ with 4.1 OH per nm²"], "method": "Plane-wave PAW DFT, on periodic slabs. Learned potentials quenched any glass and proposed the poses and paths, and r²SCAN+rVV10 refined the lowest, so it gives the structures, bond lengths and charges. The other functionals' energies are single points on those structures, with hybrids only where the slab has a gap. A lower pose or path may exist, and only a few sorts of first reaction were searched. On a layer those were up to three sorts at what is left of the surface, and one attack on the inhibitor.", "known_errors": "Such calculations failed our test of whether they predict a measured selectivity. A kinetic rule, which we fixed beforehand, turned their energies into a call of growth on one surface, on the other, or with no selectivity. It was right for 22 of 50 published cases (44%), where always saying “no selectivity” is right for 25. Of the 25 selective cases it got 6 and had 3 backwards, and it called 9 of the other 25 selective. Where all the functionals agreed it was right for 19 of 38. On 24 further cases it got 11, as does that same guess. This tests the slabs, the energies and that rule together, and says nothing of any one energy's accuracy. The simpler comparisons of rates that are given here weren't tested themselves, and neither they nor the methods' agreement should be read as a forecast of whether or where a film grows. Each surface is one small, ideal patch, which is taken to stay as it is. A rate is that of the most reactive site that was found, however scarce, so a face with few such sites can seem as reactive as one with many. Steps, grain boundaries, dirt, later reactions, the precursor's decomposition in the gas and the growth of nuclei are left out, so a ratio of first steps' rates isn't a film's selectivity. This method's transition states missed our check against measurements: r²SCAN+rVV10 put 18 of 19, mostly of small molecules on silicon and metals, lower against the gas than experiments do, and was off by 0.38 eV on average (76% of their mean size, or 3.7 decades in a rate at 250 °C), and rev-vdW-DF2 by 0.30 eV (59%). A second check judged r²SCAN+rVV10's mean errors by pass marks that we fixed beforehand. Its measurements are mostly of small molecules, and its desorptions mostly of weakly bound ones, near 200 K. The 55 free-energy barriers to desorption from metals were 22% off, mostly too high, which passes, but is no better than guessing one value for all (rev-vdW-DF2 was 30% off, mostly too low, and misses). Without Au and Ag r²SCAN+rVV10's error is 32%, which would miss. The 31 on bare oxides and graphite were 18% off, which passes (rev-vdW-DF2 was 29% off, and misses). The 20 prefactors of desorption were 1.5 decades off, mostly too high, which only just passes, but is no better than guessing one value for all. The 16 free-energy barriers to a first reaction on metals were 26% off, mostly too low, which misses (rev-vdW-DF2 was 26% off, mostly too low, and misses). The 14 free-energy barriers to a layer's decomposition on metals were 51% off, mostly too high, which misses, and is no better than guessing one value for all (rev-vdW-DF2 was 50% off, and misses). The worst was four times too high, in a perfect layer that left its fragments no free site, and 3 more layers gave no value. The 10 chances that a precursor reacts at a collision were 4.2 decades off, too high in 8, which misses, and is no better than guessing one value for all (rev-vdW-DF2 was 4.0 decades off, too high in 8, and misses). About half of those references are our estimates from the dose that saturates a face, whereas the calculation is for its best site. The 12 chances that H₂ or CH₄ reacts at a collision with a metal were 1.6 decades off, too high in 12, which passes (rev-vdW-DF2 was 1.0 decades off, too high in 10, and passes). The 43 full layers' densities were 27% off, which misses. On metals the outcome was right for 42 of 43 molecules that react on heating, and 18 of 27 that leave whole, which misses. Another 5 of its slowest cases hadn't ended. No rate was checked for a precursor of Mo, Ru or Hf, on a native oxide, or for any precursor on a layer. The TiSi₂(001) slab isn't in its lowest form. The values here count from the slab as it was prepared, unless they say otherwise. We didn't test whether a state has taken a lower form. The SiO₂ slab isn't in its lowest form. The values here count from the slab as it was prepared, unless they say otherwise.", "definitions": "Energies are electronic ones, in eV, with no zero-point term. A binding energy, a top and a reaction energy count from the surface and the molecule apart, and are negative where they lie lower. A reaction's top is its highest saddle, or what stands in for one, and its products may lie higher still. Its barrier is that top above the whole molecule's bound state, as it's given. No barrier was searched between that state and the gas or a path's start, so the desorption barrier is taken as the binding's size. A reaction's values are those of the site where its path was followed, and its product may lie lower at another. A table of the fastest reaction's rates takes each method's own fastest at each temperature. But on a layer each reaction's way in from the gas was followed too, and gives the top where it's the harder step. A layer's loss counts from the intact layer, with any co-reactant apart. It's that of one of the better-held molecules, so a weaker one may go sooner, and the last ones later. A method that has no value for it is given r²SCAN+rVV10's in the fates. Those and the uptakes are a freshly dosed layer's, before any co-reactant. A star marks what is bound to the surface, and ·H a molecule or ligand that has taken up a hydrogen.", "rates": {"about": "Rates are by transition-state theory, from each named method's energies on r²SCAN+rVV10's structures, with a value for each temperature. The spread is the range of the methods' logarithms. rev-vdW-DF2 and optB88-vdW are close kin, so their agreement shows little. Gases are ideal, with their translation, rigid rotation, symmetry number and spin. Calculated vibrations are r²SCAN+rVV10's harmonic ones, of the whole molecule and of the surface's light atoms that it engages. A small imaginary one counts as real, and any under 50 cm⁻¹ is raised to that. Estimated vibrations come from a rule of ours, which turns a gas's rigid motions into soft vibrations and is fitted to calculated ones, so their prefactors are only typical ones. On 919 calculated states, most of them outside that fit, it misses the free energy's thermal part by 12% on average (about 13-fold in a rate at 280 °C), and by far more with bulky ligands, so it's shifted to match a like calculated state where there is one. For a bulky precursor that is bonded or reacting on an insulator's layer, that shift instead comes from fits of ours to how tightly its structure is held, made on about 4,000 calculated states. With each face left out in turn, they miss those states' thermal part by 5% on average (about threefold in a rate at 250 °C). They're less sure in the most crowded states, and at a top that is no saddle. On a conductor's layer the same fits are used, and are less sure, since they were made on insulators. They're corrected there by half of their mean miss on the clean face, for that precursor or else for others. Every site is taken to cover 0.2 nm², to match the calculated one, to ignore its neighbours and to trap each molecule that strikes it while it's empty. Desorption follows from that by detailed balance. “At once” marks a constant over kT/h, about 10¹³ s⁻¹, where this theory fails and no spread is given. A reaction's rate is how fast an unreacted site is converted for good, if that were its only reaction. A product can fall back until its by-product leaves, or until a further step uses it up, which is assumed to take a second. Only the time that a site spends unreacted is counted, so a rate can exceed that step's. A layer's group that leaves as a molecule counts as lost only once it's in the gas. An H atom that splits off an arriving molecule on a metal is assumed not to return. The rate includes the wait for a molecule, so it can't exceed the collisions, and methods that all reach that limit may still differ on the barrier. Tunnelling, other conformers and a weakly bound molecule's free gliding are left out, so the spread isn't the whole error. These are single steps on an ideal face, and not rates of growth.", "celsius": [150, 250, 350], "pressures_Pa": {"precursor": 10, "inhibitor": 100, "co-reactant": 100}}, "surfaces": {"TiSi₂(001)": {"is": "bare C54-TiSi₂(001)", "note": "This four-layer slab takes a slight (2×1) distortion, which is calculated and not a measured one.", "work_function_eV": {"r²SCAN+rVV10": 3.84}}, "SiO₂": {"is": "amorphous SiO₂ with 4.1 OH per nm²", "note": "This is one patch of 1.5 nm² of one glass, whose sites differ from each other and from other patches'. It has strained small rings, and hollows about 5 Å deep.", "its_form_here": "These are the values of another form of the surface, 0.02 eV below the prepared one in r²SCAN+rVV10, to which it relaxed once a molecule was taken off.", "slab's_band_edges_from_the_vacuum_eV": {"r²SCAN+rVV10": {"highest_filled": -7.92, "lowest_empty": -1.73}, "HSE06-D3(BJ)": {"highest_filled": -8.86, "lowest_empty": -1.55}}}}, "precursor_on_the_clean_surfaces": {"TiSi₂(001)": {"cell": "1.57 nm², 96 atoms before the gas, 3×3 k-points and 540 eV", "whole_molecule": {"held_by": "2 bonds between its O and the face's Ti, 4 bonds between its C and the face's Si, 1 bond between its Ru and the face's Si and 3 bonds between its C and the face's Ti", "shortest_distances_Å": {"its O to the face's Ti": 1.9, "its C to the face's Si": 1.9, "its Ru to the face's Si": 2.44}, "its_most_stretched_bond": "C–O, by 20%", "bader_charge_of_the_bound_molecule_e": -3.59, "binding_energy_eV": {"r²SCAN+rVV10": -2.98, "rev-vdW-DF2": -2.72, "optB88-vdW": -2.64, "spread": "0.34 eV (11%)"}, "vibrations": "calculated", "desorption": {"log10_rate_constant_per_second": {"r²SCAN+rVV10": [-14.8, -8.0, -3.4], "rev-vdW-DF2": [-11.7, -5.5, -1.3], "optB88-vdW": [-10.8, -4.7, -0.6], "spread": [4.0, 3.3, 2.8]}}}, "fastest_reaction_by_r²SCAN+rVV10_at_250_C": {"equation": "Ru(tmm)(CO)₃ → Ru(CO)₃* + tmm*", "doubts": ["Some of these results are doubtful; see the notes after them."], "sort": "scission of its Ru–tmm bond", "lengths_at_its_top_Å": {"Ru–C, parting": 2.78}, "bader_charge_of_the_gas's_atoms_at_its_end_e": -2.51, "reaction_energy_eV": {"r²SCAN+rVV10": -4.21, "rev-vdW-DF2": -3.87, "optB88-vdW": -3.89, "spread": "0.34 eV (8%)"}, "vibrations": "calculated and estimated", "notes_on_the_results": {"doubts": ["A constrained structure stands in for its transition state, so its rate is rough."]}}, "other_reactions": [{"equation": "Ru(tmm)(CO)₃ → Ru(tmm)(CO)₂* + CO*, with further changes of bonds", "doubts": ["Some of these results are doubtful; see the notes after them."], "r²SCAN+rVV10": {"reaction_energy_eV": -3.96}, "notes_on_the_results": {"doubts": ["Bonds other than its own changed too, and the energies include that.", "Its reaction energy is that of a lower form of the product, to which no way was calculated."]}}]}, "SiO₂": {"cell": "1.45 nm², 101 atoms before the gas, 1×1 k-points and 540 eV", "whole_molecule": {"held_by": "1 hydrogen bond between its O and the face's H", "shortest_distances_Å": {"its O to the face's H": 2.04}, "bader_charge_of_the_bound_molecule_e": 0.04, "binding_energy_eV": {"r²SCAN+rVV10": -0.86, "rev-vdW-DF2": -0.73, "optB88-vdW": -1.06, "HSE06-D3(BJ)": -0.93, "ωB97M-V": -0.89, "spread": "0.33 eV (38%)"}, "vibrations": "calculated", "desorption": {"log10_rate_constant_per_second": {"r²SCAN+rVV10": [8.8, 10.5, 11.6], "rev-vdW-DF2": [10.3, 11.7, 12.7], "optB88-vdW": [6.3, 8.5, 9.9], "HSE06-D3(BJ)": [7.9, 9.8, 11.0], "ωB97M-V": [8.4, 10.2, 11.4], "spread": [4.0, 3.2, 2.8]}}}, "fastest_reaction_by_r²SCAN+rVV10_at_250_C": {"equation": "O–H* + Ru(tmm)(CO)₃ → O–Ru(CO)₃(tmm·H)*", "doubts": ["Some of these results are doubtful; see the notes after them."], "sort": "addition of the face's O–H to its tmm ligand and its Ru", "lengths_at_its_top_Å": {"O–H, parting": 1.51, "H–C, forming": 1.3, "Ru–O, forming": 3.41}, "bader_charge_of_the_gas's_atoms_at_its_end_e": 0.73, "reaction_energy_eV": {"r²SCAN+rVV10": -1.23, "rev-vdW-DF2": -1.05, "optB88-vdW": -1.39, "HSE06-D3(BJ)": -1.19, "ωB97M-V": -1.33, "spread": "0.34 eV (28%)"}, "vibrations": "calculated", "notes_on_the_results": {"doubts": ["By r²SCAN+rVV10 at 250 °C its product mostly falls back, so its rate rests on the assumed further step, and would be higher if that is quicker.", "Its reaction energy is that of a lower form of the product, to which no way was calculated."]}}, "other_reactions": [{"equation": "Ru(tmm)(CO)₃ → Ru(tmm)(CO)₂* + CO", "doubts": ["Some of these results are doubtful; see the notes after them."], "r²SCAN+rVV10": {"reaction_energy_with_the_by_product_in_the_gas_eV": 0.93}, "notes_on_the_results": {"doubts": ["Its saddle is very loose, or another motion's."]}}]}}, "inhibitor_on_the_clean_surfaces": {"TiSi₂(001)": {"cell": "1.57 nm², 96 atoms before the gas, 3×3 k-points and 510 eV", "whole_molecule": {"held_by": "1 bond between its C and the face's Si, 1 bond between its N and the face's Si, 1 bond between its N and the face's Ti and 1 bond between its C and the face's Ti", "shortest_distances_Å": {"its C to the face's Si": 1.97, "its N to the face's Si": 1.95, "its N to the face's Ti": 2.29}, "its_most_stretched_bond": "C–N, by 12%", "bader_charge_of_the_bound_molecule_e": -1.46, "binding_energy_eV": {"r²SCAN+rVV10": -1.53, "rev-vdW-DF2": -1.46, "optB88-vdW": -1.42, "spread": "0.11 eV (7%)"}, "vibrations": "calculated", "desorption": {"log10_prefactor_per_second_at_250_C": 18.0, "log10_rate_constant_per_second": {"r²SCAN+rVV10": [0.2, 3.6, 5.9], "rev-vdW-DF2": [1.0, 4.3, 6.4], "optB88-vdW": [1.5, 4.6, 6.8], "spread": [1.3, 1.0, 0.9]}}}, "fastest_reaction_by_r²SCAN+rVV10_at_250_C": {"equation": "pyridine → C₅H₄N* + H*, by C–H scission", "doubts": ["Some of these results are doubtful; see the notes after them."], "sort": "scission of one of its C–H bonds", "lengths_at_its_top_Å": {"C–H, parting": 1.37}, "bader_charge_of_the_gas's_atoms_at_its_end_e": -1.54, "reaction_energy_eV": {"r²SCAN+rVV10": -1.63, "rev-vdW-DF2": -1.55, "optB88-vdW": -1.56, "spread": "0.08 eV (5%)"}, "vibrations": "calculated", "log10_prefactor_per_second_at_250_C": 13.3, "notes_on_the_results": {"doubts": ["By r²SCAN+rVV10 at 250 °C its H could return within a second, so its rate holds only if that H is carried off."]}}}, "SiO₂": {"cell": "1.45 nm², 101 atoms before the gas, 1×1 k-points and 540 eV", "whole_molecule": {"held_by": "1 hydrogen bond between its N and the face's H", "shortest_distances_Å": {"its N to the face's H": 1.55}, "bader_charge_of_the_bound_molecule_e": 0.1, "binding_energy_eV": {"r²SCAN+rVV10": -1.17, "rev-vdW-DF2": -1.15, "optB88-vdW": -1.32, "HSE06-D3(BJ)": -1.28, "ωB97M-V": -1.12, "spread": "0.20 eV (17%)"}, "vibrations": "calculated", "desorption": {"log10_prefactor_per_second_at_250_C": 16.7, "log10_rate_constant_per_second": {"r²SCAN+rVV10": [3.8, 6.3, 7.9], "rev-vdW-DF2": [4.1, 6.5, 8.1], "optB88-vdW": [2.1, 4.9, 6.8], "HSE06-D3(BJ)": [2.5, 5.3, 7.1], "ωB97M-V": [4.4, 6.7, 8.3], "spread": [2.3, 1.8, 1.5]}}}, "reactions": "None was found, of the sorts that are searched."}}, "inhibitor_layers": {"TiSi₂(001)": {"form": "a layer of C₅H₄N and H from pyridine, held by C–Si and N–Ti bonds (pyridine → C₅H₄N* + H*)", "molecules_in_the_cell": 6, "molecules_per_nm2": 3.8, "height_Å": 5.2, "bonds_to_the_face": {"C–Si": {"for_each_molecule": 1.0, "mean_Å": 1.9}, "N–Ti": {"for_each_molecule": 1.0, "mean_Å": 2.18}}, "share_of_the_face_hidden_from_above": 0.89, "widest_opening_from_above_Å": 1.7, "widest_opening_with_one_missing_Å": 2.8, "energy_of_adding_the_first_eV": {"r²SCAN+rVV10": -1.58, "rev-vdW-DF2": -1.39, "optB88-vdW": -1.5, "spread": "0.19 eV (12%)"}, "loss_by_H₂": {"equation": "C₅H₄N* + H₂ → pyridine + H*", "doubts": ["Some of these results are doubtful; see the notes after them."], "reaction_energy_with_the_by_product_in_the_gas_eV": {"r²SCAN+rVV10": 1.83, "rev-vdW-DF2": 1.77, "optB88-vdW": 1.94, "spread": "0.17 eV (9%)"}, "the_same_with_the_product_settled_to_a_lower_form_which_the_rates_do_not_use_eV": {"r²SCAN+rVV10": 1.34, "rev-vdW-DF2": 1.32, "optB88-vdW": 1.49, "spread": "0.17 eV (13%)"}, "vibrations": "calculated", "notes_on_the_results": {"doubts": ["A stretch of its way has no located saddle, and a higher one may lie there.", "The layer is crowded, in that its weakest molecule gains 0.8 eV less than a lone one in r²SCAN+rVV10. Any one molecule's loss can relieve that, so a fast loss may only thin the layer."]}}}, "SiO₂": {"form": "a layer of whole pyridine molecules (pyridine → pyridine*)", "doubts": ["Some of these results are doubtful; see the notes after them."], "molecules_in_the_cell": 3, "molecules_per_nm2": 2.1, "height_Å": 2.8, "hydrogen_bonds": {"the face's O–H to its N": {"for_each_molecule": 1.0, "mean_Å": 1.63}}, "share_of_the_face_hidden_from_above": 0.55, "widest_opening_from_above_Å": 5.6, "widest_opening_with_one_missing_Å": 5.7, "face's_protons_left_in_the_cell": {"O–H": 6}, "energy_of_adding_the_first_eV": {"r²SCAN+rVV10": -1.17, "rev-vdW-DF2": -1.15, "optB88-vdW": -1.32, "HSE06-D3(BJ)": -1.28, "ωB97M-V": -1.12, "spread": "0.20 eV (17%)"}, "notes_on_the_results": {"doubts": ["By r²SCAN+rVV10 this form wouldn't be taken up in 100 s at 100 Pa and then stay for a second, between 100 and 300 °C, so the layer may not form.", "The layer that we call full hides 55% of the face, not counting the face's own groups, and has an opening 5.6 Å wide. One more molecule can be added, and only our criterion on its energy stops the layer there."]}}}, "precursor_on_a_full_layer": {"TiSi₂(001)": {"cell": "1.57 nm², with 162 atoms in the slab and its layer, 2×2 k-points and a cutoff of 540 eV", "not_searched": ["The products of scission of its Ru–tmm bond didn't keep their bonds as DFT relaxed them."], "whole_molecule": {"held_by": "no bond or hydrogen bond, going by distances", "shortest_distances_Å": {"its C to an inhibitor's H": 2.61}, "height_of_its_Ru_above_the_undisturbed_layer's_highest_heavy_atom_Å": 1.9, "bader_charge_of_the_bound_molecule_e": -0.03, "binding_energy_eV": {"r²SCAN+rVV10": -0.69, "rev-vdW-DF2": -0.58, "optB88-vdW": -0.82, "spread": "0.24 eV (35%)"}, "vibrations": "estimated", "desorption": {"log10_prefactor_per_second_at_250_C": 17.6, "log10_rate_constant_per_second": {"r²SCAN+rVV10": [10.7, 12.0, 12.9], "rev-vdW-DF2": [12.0, "at once", "at once"], "optB88-vdW": [9.2, 10.8, 11.9], "spread": [2.8, null, null]}}}}, "SiO₂": "It wasn't calculated, since this layer isn't shown to stay at any of these temperatures, by any of the methods."}, "precursor_on_a_layer_with_one_molecule_missing": {"TiSi₂(001)": {"cell": "1.57 nm², with 151 atoms in the slab and its layer, 2×2 k-points and a cutoff of 540 eV", "whole_molecule": {"held_by": "no bond or hydrogen bond, going by distances", "shortest_distances_Å": {"its O to the face's Ti": 3.29}, "height_of_its_Ru_above_the_undisturbed_layer's_highest_heavy_atom_Å": 1.5, "bader_charge_of_the_bound_molecule_e": -0.05, "binding_energy_eV": {"r²SCAN+rVV10": -0.66, "rev-vdW-DF2": -0.57, "optB88-vdW": -0.83, "spread": "0.26 eV (39%)"}, "vibrations": "estimated", "desorption": {"log10_prefactor_per_second_at_250_C": 17.6, "log10_rate_constant_per_second": {"r²SCAN+rVV10": [11.1, 12.3, "at once"], "rev-vdW-DF2": [12.1, "at once", "at once"], "optB88-vdW": [9.0, 10.7, 11.7], "spread": [3.1, null, null]}}}}, "SiO₂": "It wasn't calculated, since this layer isn't shown to stay at any of these temperatures, by any of the methods."}, "comparison": {"about": "These are calculated steps on ideal slabs, and no forecast of whether or where a film grows, even where the methods agree. A rule that we built on such steps called 22 of 50 published cases of selective deposition rightly (44%), where always saying “no selectivity” gets 25. What follows comes from the same states as the rates above. The precursor's uptake is how often an empty site gains it for at least a second. Where the bound molecule stays that long, every collision is assumed to count, less any that a calculated saddle before that state turns back. Otherwise it's the collisions times the chance of its likeliest reaction that leaves its central atom there. It has a range where a product can fall back or carry that atom off, or where the whole molecule, if it ignored its neighbours, would fill most sites but leaves within a second, as the further step that uses that state up takes a second or no time. Where r²SCAN+rVV10 has a by-product leave within that second, its calculated exit is the further step, and gives no range. By our own criterion the inhibitor stays where a lone molecule takes the layer's form within 100 s at 100 Pa, and then can't return to the gas within a second. A form that loses an H to a metal, or an acidic one to a bare metallic nitride's N or a metal's adsorbed O (whose hop to the metal is assumed), stays instead unless it's over 0.2 eV uphill in free energy, with that H adsorbed or gone as H₂ at 0.1 Pa, and always where we lack the H's energy. The layer is then taken to be complete, unless heat removes one of its molecules, or takes one over the top of a scission on a metal (other than a β hydrogen's), within a second, which may only thin it, and the precursor then has no rate. Nor has it where a form that wouldn't last crosses such a top, or loses one of two fragments other than H, sooner than it returns to the gas. Otherwise, where no form stays the surface is taken to be clean, though a few molecules may still break there, and where only another form does, whose layer wasn't calculated, the precursor has no rate. A layer is full by our own cut-off on what a further molecule gains, and a missing molecule's site is as it was before the inhibitor came. Further bonds, cross-links and reactions of a molecule's leftover ligands are left out, and only a few sorts of loss were searched. A form that has given off a by-product is assumed not to return, though on a hydroxylated oxide it might, by taking a neighbouring OH's proton.", "the_inhibitor's_fate": {"TiSi₂(001)": {"note": "These leave out its decomposition, which has no calculated rate.", "r²SCAN+rVV10": ["stays but may not fill its layer", "stays but may not fill its layer", "stays but may not fill its layer"], "rev-vdW-DF2": ["stays but may not fill its layer", "stays but may not fill its layer", "stays but may not fill its layer"], "optB88-vdW": ["stays but may not fill its layer", "stays but may not fill its layer", "stays but may not fill its layer"]}, "SiO₂": {"r²SCAN+rVV10": ["doesn't stay", "doesn't stay", "doesn't stay"], "rev-vdW-DF2": ["doesn't stay", "doesn't stay", "doesn't stay"], "optB88-vdW": ["doesn't stay", "doesn't stay", "doesn't stay"], "HSE06-D3(BJ)": ["doesn't stay", "doesn't stay", "doesn't stay"], "ωB97M-V": ["doesn't stay", "doesn't stay", "doesn't stay"]}}, "log10_of_the_precursor's_uptake_on_TiSi₂(001)_over_that_on_SiO₂": {"without the inhibitor": {"r²SCAN+rVV10": [7.6, 8.0, "7.0 to 9.6"], "rev-vdW-DF2": [8.5, "7.9 to 9.6", "7.5 to 11.0"], "optB88-vdW": [4.5, "4.7 to 6.4", "4.8 to 8.3"], "spread": [4.0, 3.3, 2.7]}}, "at_250_C": {"the inhibitor": "By r²SCAN+rVV10, on TiSi₂(001) the inhibitor stays but may not fill its layer, and on SiO₂ it doesn't stay. On TiSi₂(001) the layer's form lasts only if the H that it loses is carried off. On TiSi₂(001) the full layer's free energy is about 0.5 eV a cell above that of 5 of its 6 molecules, so it may not fill. On TiSi₂(001) no rate is given for the layer's loss by heat.", "without the inhibitor": "By r²SCAN+rVV10, on TiSi₂(001) the precursor binds by 3.0 eV and stays, and is assumed to be taken up at every collision, which is an upper limit, as any barrier on its way in is left out. On SiO₂ the precursor is taken up by reacting (O–H* + Ru(tmm)(CO)₃ → O–Ru(CO)₃(tmm·H)*), at about 10^-4 s⁻¹. Its calculated uptake is at least tenfold faster on TiSi₂(001) by all 3 methods."}}, "run_times": {"about": "Measured hours of all the calculations that this pair draws on, most of which other records share. A card is a GPU.", "programs": ["dft", "dft", "PET-MAD-S 1.6.0", "simple-dftd3 1.7"], "r²SCAN+rVV10": {"core_hours": 991.76, "card_hours": 0.26}, "rev-vdW-DF2": {"core_hours": 125.29}, "optB88-vdW": {"core_hours": 119.55}, "HSE06-D3(BJ)": {"core_hours": 1.37, "card_hours": 0.08}, "ωB97M-V": {"core_hours": 4.9, "card_hours": 0.18}, "searches, and other runs": {"core_hours": 493.12, "card_hours": 0.19}}}